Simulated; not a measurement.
{"formula": "Ti2Ta2Mo", "space_group": "C2/m", "property": "optical response and colour of a metal", "method": {"name": "r²SCAN", "program": "dft", "known_error": "In our tests on 21 metals, its reflectance near 633 nm missed the measured one by 4 percentage points in the median, but by 19 to 28 in copper, TiN and AuAl₂, and in an earlier test by 38 in VN."}, "notes": ["The spectrum is that of independent particles, without local fields or spin–orbit coupling. The free electrons' damping isn't calculated, but taken as 0.1 eV. The transitions between bands are smeared by 0.1 eV, and their lifetimes, which would smooth peaks and dips, are left out.", "A reflectance is a flat surface's at normal incidence, and the colour is that of its mirror reflection in daylight. They and ε are means over polarisations. The film is free-standing and has that mean ε, and the sunlight is AM1.5G. The sphere is far smaller than the wavelength, and a value for a range is a mean over photon energy.", "The lowest plasmon is taken as the first energy at which ε₁ rises through zero with an ε₂ under 2, or under 5 if that zero is sharp. The strongest peak of energy loss can lie far higher. Over 8 eV ε₁ often grazes zero, so the plasmon can be many eV wide, and another zero could have counted. Its energy hasn't been tested against measurement."], "structure": {"cell": {"a": 10.294, "b": 3.211, "c": 7.251, "beta": 134.62}, "sites": [["Ti", "4i", 0.2176, 0, 0.8062], ["Ta", "4i", 0.4098, 0, 0.6211], ["Mo", "2a", 0, 0, 0]], "relaxed_in": "r²SCAN", "starting_structure": "a calculated one from the Alexandria database"}, "values": {"unscreened_plasma_energy_of_free_electrons_eV": 4.79, "least_unscreened_plasma_energy_over_polarisations_eV": 3.93, "polarisation_of_plasmon_and_onset": "in the direction in which the crystal conducts best", "lowest_plasmon_eV": 14.35, "interband_onset_eV": null, "reflectance_percent": {"450 nm": 50, "550 nm": 52, "633 nm": 56, "650 nm": 57}, "permittivity_at_633_nm": {"ε1": -2.8, "ε2": 19}, "interband_ε2": {"0.5 eV": 101, "0.75 eV": 66, "1 eV": 42, "1.25 eV": 30, "1.5 eV": 28, "2 eV": 19, "3 eV": 18, "5 eV": 14}, "plasmonic_quality_−ε1/ε2_at_633_nm": 0.14, "colour_CIELAB": {"L*": 78, "a*": 2, "b*": 2, "C*": 3}, "sunlight_absorbed_by_an_opaque_piece_percent": 38, "daylight_through_a_10_nm_film_percent": 24, "width_of_hyperbolic_range_eV": 0.0, "absorption_of_a_small_sphere_in_water_um2_per_um3": {"400 to 700 nm": 13, "700 to 1350 nm": 4.5}, "mean_interband_ε2_from_800_to_2500_nm": 49}, "ground_state": {"method": "r²SCAN", "program": "dft", "energy_above_hull_meV_per_atom": 47, "magnetic_order": "none"}, "notes_on_the_results": {"notes": ["The free electrons' plasma energy is 4.79 eV (6.0 along b, 4.2 at 55° from a and 3.9 at 11° from c). The plasmon is given for light polarised in the direction in which the crystal conducts best. That polarisation's ε₁ first rises through zero at 2.11 eV, but with an ε₂ of 17 that is too damped to count as a plasmon. The lowest zero that is sharp, or has little loss, is the plasmon at 14.35 eV.", "For light polarised in the direction in which the crystal conducts best, the ε₂ of the transitions between bands is already over 1 at 0.3 eV, the lowest energy that is looked at, so no onset is given. A clear window, in which it stays under 1 just above the plasmon, is looked for only where the plasmon lies under 5 eV.", "At 633 nm, depending on the polarisation, the reflectance runs from 55 to 58%, a contrast of 3 points.", "The absorption of a small sphere of it in water has no strong, clear peak between 0.5 and 5 eV, but rises to 36 μm² per μm³ by 5 eV. The sphere's plasmon needs ε₁ near −3.5 and a small ε₂.", "From 3.80 eV to 4.45 eV, ε₁ is negative for one polarisation and positive for another, and that is the widest of several such stretches. But to count as hyperbolic it has to be larger in size than ε₂ in both, and no such range is 0.05 eV wide. Within that stretch it comes nearest at 4.22 eV, where ε is −2.5 + 18i at 22° from a and 2.5 + 18i at 23° from c."]}, "run_times": {"this_property": ["r²SCAN single point with independent-particle optics (5 atoms, 648 k-points, 84 bands, k·p interpolation between the k-points): 86 s on 4 vCPUs (AMD EPYC)."]}}